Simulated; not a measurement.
{"series": "added Cl (1 for each (1×1) cell), on bare close-packed faces of the class: metal", "what_changes": "the material, and with it the slab's cell and thickness", "about": "These values are gathered from the members' own records, and the series may have further members that aren't given here. A pair of members is compared in the methods that have both. The methods disagree on it if two put it in opposite orders, each by more than any stated margin, and it's otherwise too close to tell if one is within that margin. Signs are counted likewise. A percentage is null where the mean size is within the margin. Agreement between methods doesn't show that they're right.", "quantities": [{"quantity": "the mean energy of 1/2 Cl₂(g) → Cl(surface), in eV", "methods_and_checks": [{"for": ["bare Ag(111), at 13.9 per nm²", "bare Al(111), at 14.5 per nm²", "bare Au(111), at 13.7 per nm²", "bare Cu(111), at 18.2 per nm²", "bare Ir(111), at 15.7 per nm²", "bare Pd(111), at 15.3 per nm²", "bare Pt(111), at 15.0 per nm²", "bare Rh(111), at 16.1 per nm²", "bare Ru(0001), at 15.9 per nm²", "bare Ti(0001), at 13.5 per nm²"], "about": "r²SCAN+rVV10, on the lowest structures that a search on learned potentials and DFT's relaxations found. A mean or a change counts from the starting surface. RPBE and rev-vdW-DF2 are single points on the r²SCAN+rVV10 structures and lattice, and of those only rev-vdW-DF2 has dispersion. The cell keeps the untreated lattice, so a modified layer can be strained. Energies have no zero-point, thermal or spin–orbit terms, and none is a barrier. Against measurements, r²SCAN+rVV10 overbound atoms on metals by a mean 12% of their bonds (28% for halogens), where RPBE erred by 5%, and its shifts of levels were off by 38%. Both missed our marks."}, {"for": ["bare Co(0001), at 19.0 per nm²", "bare Ni(111), at 19.2 per nm²"], "about": "r²SCAN+rVV10, on the lowest structures that a search on learned potentials and DFT's relaxations found. A mean or a change counts from the starting surface. The cell keeps the untreated lattice, so a modified layer can be strained. Energies have no zero-point, thermal or spin–orbit terms, and none is a barrier. Against measurements, r²SCAN+rVV10 overbound atoms on metals by a mean 12% of their bonds (28% for halogens), where RPBE erred by 5%, and its shifts of levels were off by 38%. Both missed our marks."}], "members": [{"member": "bare Ag(111), at 13.9 per nm²", "note": "Back bonds broken in the cell: 48. Added atoms that lie beneath a neighbour: 4. Atoms other than H, N, O, S and halogens that lie over 1.2 Å from the starting places that they best match: 12 Ag (up to 4.6 Å; 7 lifted by over 1.5 Å, and at most 4.3). With so many moved, another matching of the atoms could give far fewer broken and new bonds. New bonds among the surface's own atoms: 10 Ag–Ag.", "r²SCAN+rVV10": -1.52, "RPBE": -0.91, "rev-vdW-DF2": -1.24}, {"member": "bare Al(111), at 14.5 per nm²", "note": "Back bonds broken in the cell: 25. Added atoms that lie beneath a neighbour: 6. Atoms other than H, N, O, S and halogens that lie over 1.2 Å from the starting places that they best match: 3 Al (up to 5.0 Å; 3 lifted by over 1.5 Å, and at most 4.5).", "r²SCAN+rVV10": -2.32, "RPBE": -1.85, "rev-vdW-DF2": -2.18}, {"member": "bare Au(111), at 13.7 per nm²", "note": "Back bonds broken in the cell: 17. Added atoms that lie beneath a neighbour: 4. Atoms other than H, N, O, S and halogens that lie over 1.2 Å from the starting places that they best match: 2 Au (up to 4.8 Å; 2 lifted by over 1.5 Å, and at most 3.8).", "r²SCAN+rVV10": -0.89, "RPBE": -0.35, "rev-vdW-DF2": -0.73}, {"member": "bare Co(0001), at 19.0 per nm²", "note": "Back bonds broken in the cell: 39. Added atoms that lie beneath a neighbour: 4. Atoms other than H, N, O, S and halogens that lie over 1.2 Å from the starting places that they best match: 9 Co (up to 6.3 Å; 3 lifted by over 1.5 Å, and at most 5.9). With so many moved, another matching of the atoms could give far fewer broken and new bonds. New bonds among the surface's own atoms: 15 Co–Co. Its own record lists a doubt.", "r²SCAN+rVV10": -1.83, "RPBE": -1.05, "rev-vdW-DF2": -1.31}, {"member": "bare Cu(111), at 18.2 per nm²", "note": "Back bonds broken in the cell: 38. Added atoms that lie beneath a neighbour: 4. Atoms other than H, N, O, S and halogens that lie over 1.2 Å from the starting places that they best match: 6 Cu (up to 4.8 Å; 5 lifted by over 1.5 Å, and at most 4.6). New bonds among the surface's own atoms: 3 Cu–Cu. Its own record lists a doubt.", "r²SCAN+rVV10": -1.53, "RPBE": -0.92, "rev-vdW-DF2": -1.3}, {"member": "bare Ir(111), at 15.7 per nm²", "note": "Back bonds broken in the cell: 17. Added atoms that lie beneath a neighbour: 5. Atoms other than H, N, O, S and halogens that lie over 1.2 Å from the starting places that they best match: 2 Ir (up to 5.6 Å; 2 lifted by over 1.5 Å, and at most 3.6).", "r²SCAN+rVV10": -1.25, "RPBE": -0.67, "rev-vdW-DF2": -1.07}, {"member": "bare Ni(111), at 19.2 per nm²", "note": "Back bonds broken in the cell: 31. Added atoms that lie beneath a neighbour: 4. Atoms other than H, N, O, S and halogens that lie over 1.2 Å from the starting places that they best match: 4 Ni (up to 6.1 Å; 4 lifted by over 1.5 Å, and at most 5.8). New bonds among the surface's own atoms: 1 Ni–Ni. Its own record lists a doubt.", "r²SCAN+rVV10": -1.64, "RPBE": -0.9, "rev-vdW-DF2": -1.21}, {"member": "bare Pd(111), at 15.3 per nm²", "note": "Back bonds broken in the cell: 29. Added atoms that lie beneath a neighbour: 6. Atoms other than H, N, O, S and halogens that lie over 1.2 Å from the starting places that they best match: 4 Pd (up to 5.0 Å; 4 lifted by over 1.5 Å, and at most 3.8). Its own record lists a doubt.", "r²SCAN+rVV10": -1.28, "RPBE": -0.65, "rev-vdW-DF2": -1.09}, {"member": "bare Pt(111), at 15.0 per nm²", "note": "Back bonds broken in the cell: 17. Added atoms that lie beneath a neighbour: 5. Atoms other than H, N, O, S and halogens that lie over 1.2 Å from the starting places that they best match: 2 Pt (up to 5.1 Å; 2 lifted by over 1.5 Å, and at most 3.7). Its own record lists a doubt.", "r²SCAN+rVV10": -1.17, "RPBE": -0.56, "rev-vdW-DF2": -1.0}, {"member": "bare Rh(111), at 16.1 per nm²", "note": "Back bonds broken in the cell: 17. Added atoms that lie beneath a neighbour: 5. Atoms other than H, N, O, S and halogens that lie over 1.2 Å from the starting places that they best match: 2 Rh (up to 5.0 Å; 2 lifted by over 1.5 Å, and at most 3.7). Its own record lists a doubt.", "r²SCAN+rVV10": -1.4, "RPBE": -0.75, "rev-vdW-DF2": -1.2}, {"member": "bare Ru(0001), at 15.9 per nm²", "note": "Back bonds broken in the cell: 9. Added atoms that lie beneath a neighbour: 3. Atoms other than H, N, O, S and halogens that lie over 1.2 Å from the starting places that they best match: 1 Ru (up to 4.8 Å; 1 lifted by over 1.5 Å, and at most 3.7).", "r²SCAN+rVV10": -1.6, "RPBE": -0.88, "rev-vdW-DF2": -1.4}, {"member": "bare Ti(0001), at 13.5 per nm²", "note": "The added atoms lie on the surface, and break none of its back bonds. Its own record lists a doubt.", "r²SCAN+rVV10": -3.42, "RPBE": -2.52, "rev-vdW-DF2": -3.19}], "agreement": {"margin": 0.03, "RPBE against r²SCAN+rVV10": {"on_each_member's_sign": {"agree": 12, "disagree": 0}, "on_each_pair's_order": {"agree": 59, "disagree": 1, "too_close_to_tell": 6}, "mean_difference": 0.653, "mean_absolute_difference_as_percent_of_the_mean_size": 39.5, "mean_absolute_difference_in_changes_between_members_as_percent_of_their_mean_size": 19.5}, "rev-vdW-DF2 against r²SCAN+rVV10": {"on_each_member's_sign": {"agree": 12, "disagree": 0}, "on_each_pair's_order": {"agree": 58, "disagree": 3, "too_close_to_tell": 5}, "mean_difference": 0.244, "mean_absolute_difference_as_percent_of_the_mean_size": 14.8, "mean_absolute_difference_in_changes_between_members_as_percent_of_their_mean_size": 17.4}}}, {"quantity": "the change of the work function, in eV", "methods_and_checks": [{"for": ["bare Ag(111), at 13.9 per nm²", "bare Al(111), at 14.5 per nm²", "bare Au(111), at 13.7 per nm²", "bare Cu(111), at 18.2 per nm²", "bare Ir(111), at 15.7 per nm²", "bare Pd(111), at 15.3 per nm²", "bare Pt(111), at 15.0 per nm²", "bare Rh(111), at 16.1 per nm²", "bare Ru(0001), at 15.9 per nm²"], "about": "r²SCAN+rVV10, on the lowest structures that a search on learned potentials and DFT's relaxations found. A mean or a change counts from the starting surface. RPBE and rev-vdW-DF2 are single points on the r²SCAN+rVV10 structures and lattice, and of those only rev-vdW-DF2 has dispersion. The cell keeps the untreated lattice, so a modified layer can be strained. Energies have no zero-point, thermal or spin–orbit terms, and none is a barrier. Against measurements, r²SCAN+rVV10 overbound atoms on metals by a mean 12% of their bonds (28% for halogens), where RPBE erred by 5%, and its shifts of levels were off by 38%. Both missed our marks. A rebuilt layer's shift of levels depends on the structure that its search ended in, which all the methods share. In 76 such layers a second search moved it by a mean 22% (0.24 eV) in r²SCAN+rVV10, and by up to 2 eV, with a change of sign. It moved 78 plain overlayers' shifts by a mean 4%, and seven of those by 0.05 to 0.5 eV."}, {"for": ["bare Co(0001), at 19.0 per nm²", "bare Ni(111), at 19.2 per nm²"], "about": "r²SCAN+rVV10, on the lowest structures that a search on learned potentials and DFT's relaxations found. A mean or a change counts from the starting surface. The cell keeps the untreated lattice, so a modified layer can be strained. Energies have no zero-point, thermal or spin–orbit terms, and none is a barrier. Against measurements, r²SCAN+rVV10 overbound atoms on metals by a mean 12% of their bonds (28% for halogens), where RPBE erred by 5%, and its shifts of levels were off by 38%. Both missed our marks. A rebuilt layer's shift of levels depends on the structure that its search ended in, which all the methods share. In 76 such layers a second search moved it by a mean 22% (0.24 eV) in r²SCAN+rVV10, and by up to 2 eV, with a change of sign. It moved 78 plain overlayers' shifts by a mean 4%, and seven of those by 0.05 to 0.5 eV."}, {"for": ["bare Ti(0001), at 13.5 per nm²"], "about": "r²SCAN+rVV10, on the lowest structures that a search on learned potentials and DFT's relaxations found. A mean or a change counts from the starting surface. RPBE and rev-vdW-DF2 are single points on the r²SCAN+rVV10 structures and lattice, and of those only rev-vdW-DF2 has dispersion. The cell keeps the untreated lattice, so a modified layer can be strained. Energies have no zero-point, thermal or spin–orbit terms, and none is a barrier. Against measurements, r²SCAN+rVV10 overbound atoms on metals by a mean 12% of their bonds (28% for halogens), where RPBE erred by 5%, and its shifts of levels were off by 38%. Both missed our marks."}], "members": [{"member": "bare Ag(111), at 13.9 per nm²", "r²SCAN+rVV10": 1.45, "RPBE": 1.4, "rev-vdW-DF2": 1.26}, {"member": "bare Al(111), at 14.5 per nm²", "r²SCAN+rVV10": 1.55, "RPBE": 1.57, "rev-vdW-DF2": 1.57}, {"member": "bare Au(111), at 13.7 per nm²", "r²SCAN+rVV10": 2.33, "RPBE": 2.27, "rev-vdW-DF2": 2.04}, {"member": "bare Co(0001), at 19.0 per nm²", "note": "Its own record lists a doubt.", "r²SCAN+rVV10": 1.88, "RPBE": 1.62, "rev-vdW-DF2": 1.35}, {"member": "bare Cu(111), at 18.2 per nm²", "note": "Its own record lists a doubt.", "r²SCAN+rVV10": 1.0, "RPBE": 1.02, "rev-vdW-DF2": 0.96}, {"member": "bare Ir(111), at 15.7 per nm²", "r²SCAN+rVV10": 1.65, "RPBE": 1.54, "rev-vdW-DF2": 1.36}, {"member": "bare Ni(111), at 19.2 per nm²", "note": "Its own record lists a doubt.", "r²SCAN+rVV10": 0.87, "RPBE": 1.02, "rev-vdW-DF2": 0.93}, {"member": "bare Pd(111), at 15.3 per nm²", "note": "Its own record lists a doubt.", "r²SCAN+rVV10": 0.81, "RPBE": 0.76, "rev-vdW-DF2": 0.57}, {"member": "bare Pt(111), at 15.0 per nm²", "note": "Its own record lists a doubt.", "r²SCAN+rVV10": 1.31, "RPBE": 1.27, "rev-vdW-DF2": 1.08}, {"member": "bare Rh(111), at 16.1 per nm²", "note": "Its own record lists a doubt.", "r²SCAN+rVV10": 1.98, "RPBE": 1.84, "rev-vdW-DF2": 1.61}, {"member": "bare Ru(0001), at 15.9 per nm²", "r²SCAN+rVV10": 1.6, "RPBE": 1.64, "rev-vdW-DF2": 1.45}, {"member": "bare Ti(0001), at 13.5 per nm²", "note": "Its own record lists a doubt.", "r²SCAN+rVV10": 0.09, "RPBE": -0.13, "rev-vdW-DF2": -0.27}], "agreement": {"margin": 0.03, "RPBE against r²SCAN+rVV10": {"on_each_member's_sign": {"agree": 11, "disagree": 1}, "on_each_pair's_order": {"agree": 62, "disagree": 1, "too_close_to_tell": 3}, "mean_difference": -0.0583, "mean_absolute_difference_as_percent_of_the_mean_size": 7.0, "mean_absolute_difference_in_changes_between_members_as_percent_of_their_mean_size": 18.7}, "rev-vdW-DF2 against r²SCAN+rVV10": {"on_each_member's_sign": {"agree": 11, "disagree": 1}, "on_each_pair's_order": {"agree": 59, "disagree": 5, "too_close_to_tell": 2}, "mean_difference": -0.217, "mean_absolute_difference_as_percent_of_the_mean_size": 16.8, "mean_absolute_difference_in_changes_between_members_as_percent_of_their_mean_size": 28.5}}}]}